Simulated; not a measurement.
{"formula": "La6CuAs2", "space_group": "P-62m", "property": "relaxed structure and formation energy", "method": {"name": "r²SCAN+rVV10", "program": "dft", "known_error": "On compounds with a large volume per atom in our tests, it missed measured formation enthalpies by 0.06 eV per atom and volumes by 1.7% on average. Its competing phases and elements may have used any of our builds. Put on one zero, their energies agreed within 0.13 meV per atom in nine of ten, but about one magnetic run in fifty ended in another state."}, "notes": ["A learned potential took the relaxation's first steps, and DFT finished it. No distortion of lower symmetry was looked for, except any that an order of spins or orbitals brings, so the crystal may be unstable against one.", "The hull is built from a list of measured and predicted phases of these elements, in the same method. Most of those were relaxed by a learned potential and then loosely by DFT, which in a few left the potential's cell as it was.", "In our tests the cohesive energies of 22 transition metals missed by 0.4 eV per atom on average, and a compound carries its elements' errors in proportion.", "The states at the Fermi level are averaged over about 0.1 eV.", "A label such as La1 counts that element's sites, in the structure's order.", "The formation energy is relative to double hcp La, fcc Cu and grey As.", "Our list of phases has no other structure of this formula, so none was compared."], "caution": "Some of these results are doubtful; see the notes after them.", "values": {"formation_energy_eV_per_atom": -0.797, "energy_above_hull_meV_per_atom": 54, "cohesive_energy_eV_per_atom": 4.76, "band_gap_eV": 0.0, "states_at_fermi_level_per_eV_per_atom": 0.89, "unenhanced_sommerfeld_coefficient_mJ_per_K2_per_mol_of_atoms": 2.1, "density_g_per_cm3": 6.9, "volume_Å3_per_atom": 28.0, "magnetic_order": "ferrimagnetic", "kind_of_order_is_decided_in_this_method": false, "net_moment_μB_per_formula_unit": 0.41, "dimensions_of_bonding": 3, "is_polar": false, "nearest_neighbours_Å": {"La–Cu": 2.94, "La–As": 3.18}, "neighbours": {"La1": "4 As at 3.23 Å, 6 La (2 at 3.35 and 4 at 3.81 Å) and 1 Cu at 3.65 Å", "La2": "2 Cu at 2.94 Å, 2 As at 3.18 Å and 8 La (2 at 3.35, 2 at 3.53 and 4 at 3.81 Å)", "Cu": "9 La (6 at 2.94 and 3 at 3.65 Å)", "As": "9 La (3 at 3.18 and 6 at 3.23 Å)"}, "lowest_mixture_of_other_formulas": [{"formula": "LaAs", "space_group": "Fm-3m", "share_of_atoms": 0.444, "formation_energy_eV_per_atom": -1.834, "structure_is_from": "the Materials Project"}, {"formula": "La2Cu", "space_group": "Pnma", "share_of_atoms": 0.333, "formation_energy_eV_per_atom": -0.106, "structure_is_by_analogy": true}, {"formula": "La", "share_of_atoms": 0.222}], "energy_above_that_mixture_meV_per_atom": 54}, "structure": {"cell": {"a": 8.278, "c": 4.246}, "sites": [["La", "3f", 0.4409, 0, 0], ["La", "3g", 0.7538, 0, 0.5], ["Cu", "1a", 0, 0, 0], ["As", "2d", "1/3", "2/3", 0.5]], "relaxed_in": "r²SCAN+rVV10", "before_relaxation": {"source": "a calculated one from the Alexandria database", "space_group": "P-62m", "cell": {"a": 8.335, "c": 4.243}, "sites": [["La", "3f", 0.4387, 0, 0], ["La", "3g", 0.7491, 0, 0.5], ["Cu", "1a", 0, 0, 0], ["As", "2d", "1/3", "2/3", 0.5]]}}, "notes_on_the_results": {"notes": ["Through its 4 As, La1 shares edges with 8 La, and corners with 16 La (La–As–La 73 to 138°). Through its 2 As, La2 shares edges with 2 La, and corners with 12 La (La–As–La 73 to 138°). That count leaves out Cu.", "The magnetic order is undecided, since a rougher run with opposed spins, which are slight within the atomic spheres, ended near or below parallel spins and wasn't followed up. DFT often gives a metal weak moments that the real one lacks, so this one's may not be real."]}, "run_times": {"relaxation_and_ground_state": ["The learned potential PET-MAD, first guess at the structure, which DFT may not use (9 atoms): 10 s on 4 vCPUs (AMD EPYC).", "r²SCAN+rVV10 single point, 6 runs (9 atoms): from 21 s (225 k-points, light settings) to 75 s (250 k-points, spin-polarised, light settings) on 4 vCPUs (AMD EPYC), summing to 5.5 min.", "r²SCAN+rVV10 single point, 7 runs (spin-polarised): from 19 s (9 atoms, 225 k-points, light settings) to 89 s (18 atoms, 162 k-points, light settings) on 16 vCPUs (AMD EPYC), summing to 5.4 min.", "r²SCAN+rVV10 relaxation, 2 runs (9 atoms, 225 k-points): 14 s (6 steps) and 34 s (spin-polarised, 5 steps) on 16 vCPUs (AMD EPYC).", "r²SCAN+rVV10 single point with band energies (9 atoms, 432 k-points, bands at 189 k-points, spin-polarised): 91 s on 16 vCPUs (AMD EPYC).", "Together these used 2.4 vCPU-hours."]}}